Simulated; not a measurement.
{"material": "amorphous C₈₄H₁₁Si₅ at 2.723 g/cm³", "nominal_atomic_percent": {"C": 84.0, "H": 11.0, "Si": 5.0}, "how_its_cells_were_made": "Learned potentials (NEPs) cooled 6 melts of about 108 atoms (starting temperature 4000 K) at 35 to 560 K/ps, at the stated density. Of several coolings of each, the amorphous one of lowest energy was annealed by the learned potential PET-MAD. The amorphous ones were 6 from NEP89. VASP, in r²SCAN+rVV10 without spin, then relaxed each glass's atoms at 0 K. Springs hindered gas molecules from forming while it was hot. The density is an input. So fast a quench leaves far more dangling bonds than a real film has, and the composition may really crystallise or unmix.", "cell": "Number 4 of 6. One cell's values scatter about the glass's.", "atoms_in_the_cell": {"C": 92, "H": 12, "Si": 6}, "structure": {"method": "A learned potential's quench, last relaxed in r²SCAN+rVV10 by our DFT code.", "cubic_cell_side_angstrom": 9.221, "positions_angstrom": {"C": [[5.11, 6.95, 8.03], [7.18, 4.27, 4.13], [3.45, 1.37, 6.85], [8.46, 6.25, 5.45], [8.08, 8.66, 4.66], [2.2, 3.33, 6.46], [5.95, 8.44, 6.02], [0.03, 5.74, 3.32], [5.48, 0.64, 1.17], [3.11, 6.44, 3.26], [3.38, 5.63, 0.02], [5.56, 6.36, 4.4], [4.93, 7.47, 6.59], [1.3, 4.33, 6.13], [4.48, 7.2, 3.7], [5.85, 5.06, 3.96], [7.27, 6.42, 6.35], [8.75, 1.24, 5.81], [7.15, 8.84, 7.03], [7.33, 3.68, 2.58], [3.6, 2.73, 8.84], [8.64, 2.02, 0.11], [8.62, 2.16, 6.85], [4.25, 0.83, 1.79], [2.55, 8.19, 5.52], [6.76, 6.7, 1.39], [7.67, 7.46, 7.42], [2.25, 8.81, 2.3], [1.56, 6.89, 1.1], [7.45, 1.29, 0.22], [2.6, 1.98, 3.1], [2.06, 1.85, 6.73], [0.13, 5.03, 2.19], [4.5, 8.57, 4.19], [8.09, 0.07, 5.97], [3.44, 7.29, 6.25], [0.05, 1.9, 8.07], [1.94, 4.43, 1.01], [6.86, 0.38, 8.49], [5.23, 1.4, 5.14], [3.97, 1.05, 5.54], [2.77, 6.93, 0.22], [3.48, 9.13, 4.89], [7.01, 9.11, 3.86], [6.07, 6.98, 5.64], [5.03, 2.98, 2.68], [4.06, 5.04, 6.88], [3.61, 3.65, 6.63], [3.86, 7.84, 0.78], [7.48, 4.08, 7.75], [4.16, 2.51, 7.47], [8.56, 5.07, 4.53], [0.39, 7.27, 3.14], [1.99, 3.02, 3.86], [0.21, 1.57, 4.59], [3.94, 5.32, 2.4], [5.43, 4.33, 9.06], [0.29, 8.39, 4.22], [1.21, 7.89, 5.34], [1.86, 0.73, 3.05], [1.43, 1.81, 8.05], [2.23, 2.37, 9.07], [1.44, 3.17, 0.72], [0.15, 5.47, 8.81], [0.74, 2.85, 4.5], [3.03, 6.01, 6.43], [5.65, 2.53, 7.24], [1.84, 7.35, 2.51], [0.75, 0.55, 3.83], [4.21, 3.67, 0.39], [8.8, 3.6, 2.18], [6.99, 3.31, 5.33], [0.07, 2.88, 0.99], [7.22, 0.15, 2.48], [5.98, 2.47, 5.75], [3.93, 1.99, 2.55], [3.4, 8.97, 1.56], [8.08, 3.46, 6.41], [5.76, 0.07, 4.65], [6.23, 3.62, 8.01], [0.66, 6.68, 6.0], [1.69, 5.65, 6.17], [4.48, 5.54, 8.29], [0.9, 5.52, 0.98], [7.94, 5.01, 8.8], [4.87, 4.38, 3.15], [0.09, 3.96, 5.37], [4.82, 8.07, 8.95], [3.38, 4.7, 1.14], [6.68, 1.33, 1.57], [5.66, 9.14, 9.17], [6.35, 2.61, 2.3]], "H": [[0.72, 4.77, 8.2], [4.95, 5.16, 6.27], [2.48, 3.98, 3.89], [2.53, 7.36, 8.46], [1.55, 1.24, 6.02], [8.19, 7.05, 4.77], [6.96, 5.47, 6.77], [4.0, 3.45, 5.6], [2.64, 5.95, 4.11], [0.06, 3.08, 3.01], [6.05, 1.59, 7.66], [3.5, 0.47, 7.48]], "Si": [[0.67, 8.48, 0.41], [0.2, 7.16, 7.87], [8.18, 7.92, 1.81], [5.04, 6.87, 1.98], [6.86, 4.83, 1.12], [6.83, 6.64, 8.76]]}}, "density": {"method": "It's an input.", "g_per_cm3": 2.72}, "pressure": {"method": "The static pressure at that density, in r²SCAN+rVV10 by our DFT code.", "known_error": "It was within 1.5 GPa of VASP's in 19 films. It depends on the quench, and isn't a prediction of a deposited film's stress.", "gpa": 7.5}, "thermal_conductivity": {"method": "Calculated by the harmonic theory of Allen and Feldman, in r²SCAN+rVV10 without spin, by our plane-wave PAW DFT code. That relaxed the cell's atoms again at its volume, to 0.003 eV/Å, and found its force constants by perturbation theory, at 500 eV and the k-point (¼, ¼, ¼). They were interpolated to 4×4×4 wavevectors. The long-ranged forces of the Born charges are left out in this cell, where the filled and empty levels at that k-point, which may be a defect's, lie within 0.5 eV, and the levels there are smeared by 0.05 eV. A mode's diffusivity sums its couplings to the others by the heat flux, and we gave that sum's delta function a Gaussian's standard deviation of 2.6 meV, which is four spacings of the lower half of the modes. The modes have Bose–Einstein statistics, and the structure is frozen at every temperature. Anharmonicity, the long free paths of sound waves, any electrons' heat and a film's interfaces are left out.", "known_error": "It failed its check, and can read far too low. For 17 films of silicon nitride, silicon and carbon at room temperature, it gave a median 0.7 of the measured value, and 0.4 to 1.0 for eight in ten. It told them apart no better than one constant does. Hydrogenated silicon came out at a third of the measured value, and a bulk diamond-like carbon at under a tenth. Three carbon films read 0.8 to 1.5 at room temperature, and 0.4 to 0.9 at 100 K.", "cautions": ["Some of these results are doubtful; see the notes after them."], "at_300_k_w_per_m_k": 1.68, "along_x_y_and_z_at_300_k_w_per_m_k": [1.94, 1.59, 1.51], "by_temperature_w_per_m_k": {"100 K": 0.407, "150 K": 0.752, "200 K": 1.1, "250 K": 1.41, "300 K": 1.68, "400 K": 2.08, "500 K": 2.34, "600 K": 2.52}, "notes_on_the_results": {"cautions": ["In this cell, halving or doubling the Gaussian changes the value at 100 K by 24%."]}}, "run_times": ["r²SCAN+rVV10 relaxation, perturbation theory and Allen–Feldman sums in our DFT code (110 atoms): 394 s on 16 vCPUs (AMD EPYC)."]}